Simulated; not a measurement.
{"property": "hyperfine couplings of a paramagnetic defect, as ESR and ENDOR would see them", "host": "bixbyite In₂O₃", "formula": "In2O3", "defect": "N on a site of O next to an interstitial F", "symbol": "N_O–F_i", "charge": -1, "spin_S": "1/2", "method": "Every coupling is calculated by DFT, and not measured, in the plane-wave PAW program VASP 6.6.1 (a patched build), with the tensors as in Szász, Hornos, Marsman and Gali (Phys. Rev. B 88, 075202). Each is under its method's name: the screened hybrid HSE06; DD-PBE0, an unscreened hybrid with a share of 1/ε∞ = 0.232 of exact exchange (with ε∞ from r²SCAN in our DFT code); the meta-GGA r²SCAN; or the GGA PBEsol. With less exact exchange a trapped carrier tends to spread further. The cell has 160 sites, on r²SCAN's lattice from our DFT code, with one mean-value k-point, a cutoff of 400 eV and the PAW files F, In_d, N and O. The starting structure and the spin came from an earlier search over sites, shapes and spins, in r²SCAN and HSE06 in our DFT code. HSE06 relaxed it at that spin, aiming at forces under 0.05 eV/Å. Each method was then made self-consistent at that one structure and spin, from HSE06's orbitals. To show the one k-point's error, which is probably smaller in the hybrids, PBEsol was also run on a 2×2×2 Monkhorst–Pack mesh. The contact term includes VASP's perturbative term for the core's polarisation at F, N and O, which VASP finds with a GGA's potential in every method. It leaves out the frozen core's polarisation at In. The calculation is scalar-relativistic, with no spin–orbit coupling, and so has no g shift and no orbital term. It has no vibrations either. Nuclear spins, moments and abundances are from EasySpin's table, after Stone (IAEA INDC(NDS)-0658 and 0650).", "lab_check": "For nuclei other than transition-metal guests' own, the method passed its check against 73 measured couplings of 45 centres: HSE06's median error in a coupling's size was 7%, with 65 within 30%. DD-PBE0's was 7%, r²SCAN's 10% and PBEsol's 19%. HSE06's median error in 16 measured quadrupole couplings' sizes was 8%, and 58 of 71 centres had the point group of their source's model. Signs weren't checked, and many of the measured values were read from abstracts or from others' tables. Another 8 measured centres have no finished calculation.", "known_error": "In tests in HSE06 on a few centres, the largest coupling of the atom with the most spin changed by up to 7% in a cell twice as large (5 centres, in SiC, AlN, Si₃N₄ and HfO₂), by up to 3% with a higher cutoff and finer grids (9 centres), and by under 1% when relaxed further (10). In the first two of those tests, weaker couplings changed by up to 11% and 6%. All of those were at the Γ point. For five more centres in smaller cells of InGaZnO₄, In₂O₃ and ZnO, three of them at a mean-value point, the higher cutoff and finer grids changed none by over 4%. In narrower gaps the spin reaches further, and the errors are larger: for Se⁺ in Si, in PBEsol, 512 sites on a mesh changed the nearest Si's coupling by about 20%, and a weaker one by over a factor of two. Each PAW file was tested on a few small radicals or free ions, against all-electron X2C in PySCF in the same functional, with the coupling's operator by our own code. Each isotope below has VASP's error in a for the worst test with s-like spin, and for the worst with pure p or d spin, whose a comes from polarisation alone, where there was such a test. Those errors are percentages of the all-electron HSE06 value, and a positive one lies on the side away from zero. With p or d spin, much of r²SCAN's and PBEsol's difference from HSE06 in a is this error in the core's treatment, so b and the atoms' spins compare the functionals more fairly. The field gradients weren't tested in that way. Quadrupole couplings of B, Zn, Ga, Ge and In may be somewhat off. Searching 61 defects again, with three times the random moves, found a lower state at 7 of their 183 stable charges (4%).", "definitions": "Couplings are for H = S·A·I, with the state's whole spin S, and include the sign of the isotope's magnetic moment. The isotropic part a is the contact term. The axial part b is half of the dipolar principal value of largest size, so an axial tensor has a + 2b along its axis and a − b across it. At g = 2, 28.0 MHz splits a line by 1 mT. Vzz is the electric field gradient's principal value of largest size, and η is |Vxx − Vyy|/|Vzz|. In the methods other than HSE06, b and Vzz are from the principal values whose axes lie nearest to HSE06's. An atom's spin is the net spin, in electrons, of all the space that is nearer to it than to any other atom, so a vacancy's is shared among its neighbours. The parts by angular momentum are those within its PAW sphere, which misses much of a diffuse orbital and can take in some of a neighbour's. Places are in Å from the defect's middle. They and the axes are in the Cartesian frame of the primitive cell below. A small v is a vacancy.", "notes": ["The search met a lower state, at this charge or another, in which the host had rearranged further or another defect had formed. That state wasn't taken as a start."], "structure_in_HSE06": {"in_words": "One N lies on a 4-fold site of O, with 4 In at 2.13 to 2.57 Å. One F lies between the sites, with 4 In at 2.22 to 2.41 Å and 6 O at 2.44 to 2.55 Å. Those two atoms are 4.14 Å apart.", "atoms_as_element_x_y_z_spin": ["N -0.12 -1.38 -1.53 0.85", "F 0.12 1.38 1.53 0.00", "In 1.56 -2.26 -2.50 -0.01", "In -1.38 0.28 -2.19 -0.01", "In -1.38 -2.30 0.01 0.00", "In 1.20 0.03 0.15 0.01", "In -1.29 0.33 2.89 0.00", "In 1.51 2.80 2.57 0.00", "In -1.28 2.75 0.12 0.00", "O 0.03 1.95 3.90 0.00", "O -0.43 -0.99 1.36 0.03", "O 2.51 1.49 0.96 0.00", "O 0.00 3.91 1.49 0.00", "O 0.12 1.43 -1.02 0.04", "O -2.43 1.37 1.39 0.00", "O -0.02 -3.24 -3.64 0.04", "O -2.86 -0.94 -0.95 0.00", "O 2.72 -0.81 -1.26 0.03"]}, "spin_on_all_atoms_by_element": {"HSE06": {"F": 0.0, "In": 0.0, "N": 0.85, "O": 0.16}, "DD-PBE0": {"F": 0.0, "In": 0.0, "N": 0.85, "O": 0.16}, "r²SCAN": {"F": 0.0, "In": -0.01, "N": 0.83, "O": 0.18}, "PBEsol": {"F": 0.0, "In": 0.0, "N": 0.75, "O": 0.25}, "PBEsol on the mesh": {"F": 0.0, "In": 0.0, "N": 0.75, "O": 0.25}}, "isotopes": {"¹⁴N": {"I": "1", "γ/2π_MHz/T": 3.078, "Q_barn": 0.02044, "natural_abundance_percent": 99.632, "tests_on_radicals": {"with s-like spin": {"all_electron_a_in_HSE06_MHz": 127, "VASP's_error_percent": {"HSE06": 2, "r²SCAN": 13, "PBEsol": 5}}, "with pure p spin": {"all_electron_a_in_HSE06_MHz": 26.2, "VASP's_error_percent": {"HSE06": 6, "r²SCAN": 67, "PBEsol": 22}}, "VASP's_error_in_b_in_HSE06_percent": 3}}, "¹⁹F": {"I": "1/2", "γ/2π_MHz/T": 40.078, "natural_abundance_percent": 100.0, "tests_on_radicals": {"with s-like spin": {"all_electron_a_in_HSE06_MHz": 999, "VASP's_error_percent": {"HSE06": -1, "r²SCAN": 7, "PBEsol": 0}}, "with pure p spin": {"all_electron_a_in_HSE06_MHz": 153, "VASP's_error_percent": {"HSE06": 32, "r²SCAN": 205, "PBEsol": 59}}, "VASP's_error_in_b_in_HSE06_percent": 1}}, "¹¹⁵In": {"I": "9/2", "γ/2π_MHz/T": 9.386, "Q_barn": 0.77, "natural_abundance_percent": 95.71, "tests_on_radicals": {"with s-like spin": {"all_electron_a_in_HSE06_MHz": 3007, "VASP's_error_percent": {"HSE06": -3, "r²SCAN": 0, "PBEsol": 1}}, "with pure p spin": {"all_electron_a_in_HSE06_MHz": -489, "VASP's_error_percent": {"HSE06": -3, "r²SCAN": 2, "PBEsol": -2}}, "VASP's_error_in_b_in_HSE06_percent": 0}}, "¹⁷O": {"I": "5/2", "γ/2π_MHz/T": -5.774, "Q_barn": -0.0256, "natural_abundance_percent": 0.038, "tests_on_radicals": {"with s-like spin": {"all_electron_a_in_HSE06_MHz": -275, "VASP's_error_percent": {"HSE06": 3, "r²SCAN": 15, "PBEsol": 6}}, "with pure p spin": {"all_electron_a_in_HSE06_MHz": -58.8, "VASP's_error_percent": {"HSE06": 5, "r²SCAN": 69, "PBEsol": 19}}, "VASP's_error_in_b_in_HSE06_percent": 2}}}, "about_the_shells": "No symmetry was imposed on the runs. The approximate point group has those of the crystal's operations that keep the nearby atoms within 0.07 Å (0.2 Å in a flexible network, if its bonds match), and the main spins and their couplings within 15%, in HSE06 or on a mesh if one was run. Spins and tensors are averaged over it, since the supercell and its k-point often have less symmetry than the defect. Where they split like nuclei by more than that, the group found is too low. A shell is the nuclei of one element that lie about as far from the defect's middle and whose principal values match within about 5% of the largest, by symmetry or by chance. Its values are their mean, and its place, neighbours and axis are those of one of them. Only the defect's own atoms, those with the most spin and the most strongly coupled are given, and none that lies nearly as close to the defect's image in the next cell. The values are for one frozen structure, whose spin can be gathered on fewer atoms than ESR finds. A real centre that hops or tunnels between like distortions shows their average, and one on another of the host's sites may differ.", "approximate_point_group": "C1", "shells": [{"nucleus": "¹⁴N", "count": 1, "role": "the defect's own and the one with the most spin in HSE06", "place_Å": "-0.12 -1.38 -1.53", "neighbours": "3 In at 2.13 to 2.19 Å", "spin_on_each_atom": {"HSE06": 0.849, "DD-PBE0": 0.846, "r²SCAN": 0.827, "PBEsol": 0.749, "PBEsol on the mesh": 0.748}, "spin_in_its_sphere_in_HSE06": {"s": 0.019, "p": 0.531}, "isotropic_a_MHz": {"HSE06": 23.4, "DD-PBE0": 22.8, "r²SCAN": 49.8, "PBEsol": 19.8, "PBEsol on the mesh": 19.8}, "core's_part_of_a_in_HSE06_MHz": -38.4, "axial_b_MHz": {"HSE06": 36.9, "DD-PBE0": 36.9, "r²SCAN": 36.6, "PBEsol": 32.3, "PBEsol on the mesh": 32.3}, "principal_values_in_HSE06_MHz": [97.2, -13.7, -13.4], "axis_of_b_in_HSE06": "0.50 0.60 0.62", "quadrupole_coupling_eQVzz/h_MHz": {"HSE06": 5.29, "DD-PBE0": 5.29, "r²SCAN": 5.1, "PBEsol": 4.53, "PBEsol on the mesh": 4.56}, "η_in_HSE06": 0.06}, {"nucleus": "¹⁹F", "count": 1, "role": "the defect's own", "place_Å": "0.12 1.38 1.53", "from_the_nearest_atom_with_the_most_spin_Å": 4.14, "neighbours": "4 In at 2.22 to 2.41 Å and 4 O at 2.44 to 2.53 Å", "spin_on_each_atom": {"HSE06": -0.001, "DD-PBE0": -0.001, "r²SCAN": -0.001, "PBEsol": -0.001, "PBEsol on the mesh": -0.001}, "spin_in_its_sphere_in_HSE06": {"p": -0.001}, "isotropic_a_MHz": {"HSE06": -4.48, "DD-PBE0": -4.4, "r²SCAN": -5.24, "PBEsol": -4.08, "PBEsol on the mesh": -3.68}, "core's_part_of_a_in_HSE06_MHz": 1.0, "axial_b_MHz": {"HSE06": 0.63, "DD-PBE0": 0.63, "r²SCAN": 0.55, "PBEsol": 0.59, "PBEsol on the mesh": 0.51}, "principal_values_in_HSE06_MHz": [-5.29, -4.94, -3.21], "axis_of_b_in_HSE06": "0.51 0.41 0.75"}, {"nucleus": "¹¹⁵In", "count": 1, "place_Å": "1.56 -2.26 -2.50", "from_the_nearest_atom_with_the_most_spin_Å": 2.13, "neighbours": "1 N at 2.13 Å and 5 O at 2.18 to 2.23 Å", "spin_on_each_atom": {"HSE06": -0.007, "DD-PBE0": -0.007, "r²SCAN": -0.008, "PBEsol": -0.006, "PBEsol on the mesh": -0.006}, "spin_in_its_sphere_in_HSE06": {"s": -0.008, "p": -0.006, "d": 0.002}, "isotropic_a_MHz": {"HSE06": -203, "DD-PBE0": -200, "r²SCAN": -206, "PBEsol": -203, "PBEsol on the mesh": -204}, "axial_b_MHz": {"HSE06": -1.92, "DD-PBE0": -1.83, "r²SCAN": -2.24, "PBEsol": -0.72, "PBEsol on the mesh": -0.74}, "principal_values_in_HSE06_MHz": [-207, -202, -201], "axis_of_b_in_HSE06": "-0.59 0.60 0.54", "quadrupole_coupling_eQVzz/h_MHz": {"HSE06": -206, "DD-PBE0": -205, "r²SCAN": -198, "PBEsol": -195, "PBEsol on the mesh": -194}, "η_in_HSE06": 0.62}, {"nucleus": "¹¹⁵In", "count": 1, "place_Å": "1.20 0.03 0.16", "from_the_nearest_atom_with_the_most_spin_Å": 2.57, "neighbours": "5 O at 2.12 to 2.27 Å and 1 F at 2.22 Å", "spin_on_each_atom": {"HSE06": 0.014, "DD-PBE0": 0.014, "r²SCAN": 0.011, "PBEsol": 0.015, "PBEsol on the mesh": 0.015}, "spin_in_its_sphere_in_HSE06": {"s": -0.006, "p": 0.003, "d": 0.011}, "isotropic_a_MHz": {"HSE06": -183, "DD-PBE0": -182, "r²SCAN": -218, "PBEsol": -142, "PBEsol on the mesh": -141}, "axial_b_MHz": {"HSE06": 12.1, "DD-PBE0": 12.1, "r²SCAN": 10.6, "PBEsol": 10.3, "PBEsol on the mesh": 10.2}, "principal_values_in_HSE06_MHz": [-195, -194, -158], "axis_of_b_in_HSE06": "0.45 0.66 0.60", "quadrupole_coupling_eQVzz/h_MHz": {"HSE06": -139, "DD-PBE0": -138, "r²SCAN": -130, "PBEsol": -125, "PBEsol on the mesh": -125}, "η_in_HSE06": 0.65}, {"nucleus": "¹¹⁵In", "count": 1, "place_Å": "-1.38 0.28 -2.19", "from_the_nearest_atom_with_the_most_spin_Å": 2.18, "neighbours": "5 O at 2.14 to 2.29 Å and 1 N at 2.18 Å", "spin_on_each_atom": {"HSE06": -0.005, "DD-PBE0": -0.005, "r²SCAN": -0.006, "PBEsol": -0.005, "PBEsol on the mesh": -0.005}, "spin_in_its_sphere_in_HSE06": {"s": -0.006, "p": -0.006, "d": 0.001}, "isotropic_a_MHz": {"HSE06": -164, "DD-PBE0": -161, "r²SCAN": -164, "PBEsol": -163, "PBEsol on the mesh": -162}, "axial_b_MHz": {"HSE06": -3.44, "DD-PBE0": -3.37, "r²SCAN": -3.8, "PBEsol": -2.46, "PBEsol on the mesh": -2.48}, "principal_values_in_HSE06_MHz": [-171, -162, -160], "axis_of_b_in_HSE06": "0.72 -0.62 0.32", "quadrupole_coupling_eQVzz/h_MHz": {"HSE06": 87.7, "DD-PBE0": 87.6, "r²SCAN": 85.0, "PBEsol": 85.6, "PBEsol on the mesh": 85.9}, "η_in_HSE06": 0.99}, {"nucleus": "¹¹⁵In", "count": 1, "place_Å": "-1.38 -2.30 0.01", "from_the_nearest_atom_with_the_most_spin_Å": 2.19, "neighbours": "5 O at 2.11 to 2.24 Å and 1 N at 2.19 Å", "spin_on_each_atom": {"HSE06": -0.003, "DD-PBE0": -0.003, "r²SCAN": -0.004, "PBEsol": -0.003, "PBEsol on the mesh": -0.003}, "spin_in_its_sphere_in_HSE06": {"s": -0.006, "p": -0.005, "d": 0.002}, "isotropic_a_MHz": {"HSE06": -155, "DD-PBE0": -152, "r²SCAN": -159, "PBEsol": -158, "PBEsol on the mesh": -158}, "axial_b_MHz": {"HSE06": -2.45, "DD-PBE0": -2.38, "r²SCAN": -2.68, "PBEsol": -1.49, "PBEsol on the mesh": -1.52}, "principal_values_in_HSE06_MHz": [-160, -154, -151], "axis_of_b_in_HSE06": "0.79 0.43 -0.44", "quadrupole_coupling_eQVzz/h_MHz": {"HSE06": 208, "DD-PBE0": 208, "r²SCAN": 198, "PBEsol": 200, "PBEsol on the mesh": 200}, "η_in_HSE06": 0.21}, {"nucleus": "¹⁷O", "count": 1, "place_Å": "-0.02 -3.24 -3.64", "from_the_nearest_atom_with_the_most_spin_Å": 2.8, "neighbours": "4 In at 2.17 to 2.21 Å", "spin_on_each_atom": {"HSE06": 0.036, "DD-PBE0": 0.036, "r²SCAN": 0.043, "PBEsol": 0.058, "PBEsol on the mesh": 0.057}, "spin_in_its_sphere_in_HSE06": {"s": 0.002, "p": 0.031}, "isotropic_a_MHz": {"HSE06": -11.9, "DD-PBE0": -11.7, "r²SCAN": -13.5, "PBEsol": -8.6, "PBEsol on the mesh": -8.62}, "core's_part_of_a_in_HSE06_MHz": 5.19, "axial_b_MHz": {"HSE06": -6.49, "DD-PBE0": -6.59, "r²SCAN": -7.79, "PBEsol": -9.74, "PBEsol on the mesh": -9.47}, "principal_values_in_HSE06_MHz": [-24.9, -5.57, -5.22], "axis_of_b_in_HSE06": "-0.09 0.65 0.75", "quadrupole_coupling_eQVzz/h_MHz": {"HSE06": 1.02, "DD-PBE0": 1.01, "r²SCAN": 0.86, "PBEsol": 0.58, "PBEsol on the mesh": 0.57}, "η_in_HSE06": 0.09}, {"nucleus": "¹⁷O", "count": 1, "place_Å": "0.12 1.43 -1.02", "from_the_nearest_atom_with_the_most_spin_Å": 2.87, "neighbours": "4 In at 2.13 to 2.23 Å", "spin_on_each_atom": {"HSE06": 0.038, "DD-PBE0": 0.039, "r²SCAN": 0.043, "PBEsol": 0.052, "PBEsol on the mesh": 0.052}, "spin_in_its_sphere_in_HSE06": {"s": 0.002, "p": 0.035}, "isotropic_a_MHz": {"HSE06": -9.8, "DD-PBE0": -9.56, "r²SCAN": -10.6, "PBEsol": -6.45, "PBEsol on the mesh": -6.8}, "core's_part_of_a_in_HSE06_MHz": 5.79, "axial_b_MHz": {"HSE06": -7.36, "DD-PBE0": -7.43, "r²SCAN": -8.04, "PBEsol": -9.1, "PBEsol on the mesh": -8.99}, "principal_values_in_HSE06_MHz": [-24.5, -2.81, -2.07], "axis_of_b_in_HSE06": "-0.19 0.98 -0.11", "quadrupole_coupling_eQVzz/h_MHz": {"HSE06": 2.48, "DD-PBE0": 2.48, "r²SCAN": 2.48, "PBEsol": 2.46, "PBEsol on the mesh": 2.43}, "η_in_HSE06": 0.88}], "agreement_between_methods": {"about": "Each is against HSE06. The overlap is 1 − Σ|s − s′|/Σ(|s| + |s′|) over all atoms, and is 1 where their spins are the same. The counts and the mean are over the shells above that have a principal value of 5 MHz or more in HSE06, and the mean is of the changes' sizes, in the principal value whose axis lies nearest to that of HSE06's largest. DD-PBE0 has nearly HSE06's share of exact exchange in this host, so their agreement is little test.", "DD-PBE0": {"overlap_of_the_atoms'_spins": 1.0, "shells_with_the_same_sign_of_a": "8 of 8", "same_strongest_shell": true, "mean_change_in_the_largest_principal_value_percent": 1}, "r²SCAN": {"overlap_of_the_atoms'_spins": 0.97, "shells_with_the_same_sign_of_a": "8 of 8", "same_strongest_shell": false, "mean_change_in_the_largest_principal_value_percent": 11}, "PBEsol": {"overlap_of_the_atoms'_spins": 0.9, "shells_with_the_same_sign_of_a": "8 of 8", "same_strongest_shell": true, "mean_change_in_the_largest_principal_value_percent": 7}}, "host_crystal": {"space_group": "Ia-3", "primitive_cell_Å": ["5.0785 5.0785 5.0785", "5.0785 -5.0785 -5.0785", "-5.0785 5.0785 -5.0785"], "supercell_matrix": [[-1, 1, 0], [-1, -1, -2], [-1, -2, -1]], "nearest_image_Å": 14.4}, "run_times": ["a rough start in PBEsol or PBEsol+U, an HSE06 relaxation, and the couplings in HSE06 and then in the three other methods, and in PBEsol on a mesh, in VASP (161 atoms): 8,464 s on 32 vCPUs (Intel Xeon)."]}